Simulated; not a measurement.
{"formula": "Ra2Ni(OH)6", "space_group": "P2_1/c", "property": "electric field gradients and quadrupole couplings", "method": {"name": "r²SCAN+U (U = 2.4 eV on Ni)", "program": "our DFT code", "known_error": "In our tests on 74 crystals, none a known magnet or with a U, 83 quadrupole couplings lay typically 10% from the measured ones, but small ones can be far off, and in four salts with nearly degenerate d orbitals Fe's Mössbauer splittings were mostly 1.6 to 3 times too large."}, "notes": ["The gradients are for atoms at rest. Vzz is the tensor's principal value of largest size. A coupling is the size of eQVzz/h, for the isotope's tabulated quadrupole moment Q (Stone, IAEA, INDC(NDS)-0833, 2021). A site's number counts its element's sites in the structure's order.", "The gradient at Ni is less sure than the known error says. In our repeats of gradients over 0.3 × 10²¹ V/m² that passed our other checks, our DFT code's and VASP's sizes differed by over a quarter at 17 of 48 sites of Ni and 12 of 44 of Ir, against 4% of all others.", "We haven't compared a gradient at Ra with measurement, so the known error doesn't cover it.", "The gradients are those of the magnetic state, whose order, uneven filling of the orbitals or slight distortion can give a site a gradient or an asymmetry that the structure's symmetry forbids. Where it makes a site's atoms differ, the largest is given. An NQR line leaves out the hyperfine field of that order, which would split it.", "Our tests had no ²H. Where water or a CH₃, NH₃ or NH₄ group turns, a measured coupling is an average, and can be far smaller.", "The values leave out spin–orbit coupling.", "The remaining notes are on the crystal's structure and ground state.", "Nearly all the compounds of Ra from which the hull is built are copies of like elements' compounds, so a missing competing phase is likelier than usual.", "In our tests on oxides of divalent Mn or Ni, the gap in r²SCAN with a U was mostly too narrow, by up to 1.8 eV.", "r²SCAN+U can choose the wrong magnetic order, or give one to a crystal that really has none."], "values": {"sites": {"Ra": {"Vzz_1e21_V_per_m2": -11.0, "asymmetry": 0.69}, "Ni": {"Vzz_1e21_V_per_m2": -1.99, "asymmetry": 0.76, "isotope": "61Ni", "quadrupole_coupling_size_MHz": 7.78, "highest_NQR_line_MHz": 4.25}, "O1": {"Vzz_1e21_V_per_m2": 12.9, "asymmetry": 0.34, "Vzz_axis": "towards a neighbouring H", "isotope": "17O", "quadrupole_coupling_size_MHz": 7.96, "highest_NQR_line_MHz": 2.34}, "O2": {"Vzz_1e21_V_per_m2": 12.6, "asymmetry": 0.29, "Vzz_axis": "towards a neighbouring H", "isotope": "17O", "quadrupole_coupling_size_MHz": 7.77, "highest_NQR_line_MHz": 2.29}, "O3": {"Vzz_1e21_V_per_m2": 12.8, "asymmetry": 0.32, "Vzz_axis": "towards a neighbouring H", "isotope": "17O", "quadrupole_coupling_size_MHz": 7.93, "highest_NQR_line_MHz": 2.33}, "H1": {"Vzz_1e21_V_per_m2": 4.22, "asymmetry": 0.0, "isotope": "2H", "quadrupole_coupling_size_MHz": 0.292, "highest_NQR_line_MHz": 0.219}, "H2": {"Vzz_1e21_V_per_m2": 4.11, "asymmetry": 0.0, "isotope": "2H", "quadrupole_coupling_size_MHz": 0.284, "highest_NQR_line_MHz": 0.213}, "H3": {"Vzz_1e21_V_per_m2": 4.42, "asymmetry": 0.03, "isotope": "2H", "quadrupole_coupling_size_MHz": 0.306, "highest_NQR_line_MHz": 0.231}}}, "structure": {"cell": {"a": 6.498, "b": 6.098, "c": 10.183, "beta": 126.04}, "sites": [["Ra", "4e", 0.2697, 0.0211, 0.7623], ["Ni", "2a", 0, 0, 0], ["O", "4e", 0.1778, -0.0075, 0.2565], ["O", "4e", 0.2522, 0.7525, 0.0365], ["O", "4e", 0.2847, 0.2238, 0.0404], ["H", "4e", 0.243, 0.167, 0.4594], ["H", "4e", 0.2379, 0.6793, 0.9471], ["H", "4e", 0.36, 0.5257, 0.8192]], "relaxed_in": "r²SCAN+U (U = 2.4 eV on Ni)", "starting_structure": "a guess, made by putting other elements into another crystal's structure, with its cell estimated from like compounds, by learned potentials and a fit to DFT's volumes"}, "ground_state": {"method": "r²SCAN+U", "program": "our DFT code", "energy_above_hull_meV_per_atom": 0, "magnetic_order": "antiferromagnetic"}, "notes_on_the_results": {"notes": ["By Löwdin's projections, O1's p orbital along the axis of Vzz holds 1.47 electrons, and the two across it 1.81 each on average; O2's p orbital along the axis of Vzz holds 1.48 electrons, and the two across it 1.81 each on average; O3's p orbital along the axis of Vzz holds 1.48 electrons, and the two across it 1.80 each on average. These counts move charge from anions to cations, so they compare only between sites with like neighbours, and to about 0.03 electron. In our tests such counts followed large changes of a gradient, but not always those of about 10%."]}, "run_times": {"this_property": ["Our DFT code, r²SCAN+U single point with electric field gradients (30 atoms, 120 k-points, spin-polarised): 35 s on 16 vCPUs (AMD EPYC).", "Our DFT code, r²SCAN+U single point (30 atoms, 120 k-points, spin-polarised): 69 s on 16 vCPUs (AMD EPYC).", "Together these used 28 vCPU-minutes."]}}